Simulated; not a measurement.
{"material": "amorphous Si₄₃La₂₄Nb₁₉Bi₁₄ oxide", "nominal_atomic_percent": {"Bi": 4.82, "La": 8.26, "Nb": 6.54, "O": 65.58, "Si": 14.8}, "how_its_cells_were_made": "The learned potential PET-MAD-S 1.6 cooled 6 melts of about 102 atoms (starting temperature 3700 to 4100 K) at 80 to 91 K/ps, with its pressure corrected to DFT's, to 45% of their starting temperature, and then to 300 K in a few ps. VASP, in r²SCAN+rVV10 without spin, then relaxed each glass's atoms and volume at 0 K. Springs kept the hot anions from pairing. So fast a quench leaves more disorder than a real glass has, and the composition may really crystallise or unmix.", "cells": 6, "density": {"method": "The volume that VASP's r²SCAN+rVV10 gave after the learned potential's quench.", "known_error": "It was 4% from the measured density (root mean square) in 45 oxide glasses and dense films.", "g_per_cm3": 4.8}, "thermal_conductivity": {"method": "Calculated by the harmonic theory of Allen and Feldman, in r²SCAN+rVV10 without spin, by our plane-wave PAW DFT code. That relaxed each cell's atoms again at its volume, to 0.003 eV/Å, and found its force constants by perturbation theory, at 500 eV and Γ. They were interpolated to 4×4×4 wavevectors, with the long-ranged forces of the Born charges. A mode's diffusivity sums its couplings to the others by the heat flux, and we gave that sum's delta function a Gaussian's standard deviation of 1.1 meV, which is four spacings of the lower half of the modes. The modes have Bose–Einstein statistics, and the structure is frozen at every temperature. Anharmonicity, the long free paths of sound waves, any electrons' heat and a film's interfaces are left out.", "known_error": "It usually reads low, and it failed its check on films. For about 55 bulk oxide glasses at room temperature, it gave a median 0.8 of the measured value, and 0.65 to 1.1 for eight in ten. About a quarter of those were measured as diffusivities, which we multiplied by our own heat capacities. For 19 oxide and nitride films the median was 0.8 too, but that range was 0.5 to 1.6, and it predicted the changes between one laboratory's films no better than assuming none. In–Zn and In–Ga–Zn oxides read 0.45 to 0.75, and no oxide of Hf or Zr could be checked. Other temperatures are nearly unchecked, and the cold values can be much lower still, as Si₃N₄'s was at 100 K.", "numerical_tests": "In tests on three to fourteen oxide cells each, other k-points, a higher cutoff or HSE06 moved the value at 300 K by under 2%. Twice the atoms moved Al₂O₃'s by 2%, and SiO₂'s by −1 ± 8%. VASP's force constants, with our own sum, agreed within 3% in two cells.", "cautions": ["Some of these results are doubtful; see the notes after them."], "at_300_k_w_per_m_k": 0.584, "its_standard_error_over_the_cells": 0.01, "by_cell_at_300_k_w_per_m_k": {"1": 0.559, "2": 0.569, "3": 0.628, "4": 0.55, "5": 0.579, "6": 0.62}, "thermal_diffusivity_at_300_k_mm2_per_s": 0.293, "by_temperature_w_per_m_k": {"100 K": 0.326, "150 K": 0.428, "200 K": 0.498, "250 K": 0.547, "300 K": 0.584, "400 K": 0.633, "500 K": 0.663, "600 K": 0.682}, "notes_on_the_results": {"cautions": ["In cell 3, some interpolated modes away from Γ are imaginary, and are left out."]}}, "minimum_thermal_conductivity": {"method": "Cahill and Pohl's formula, for comparison, with the speeds of sound from Voigt's averages of VASP's r²SCAN+rVV10 elastic constants. For those a learned potential proposed how the ions follow a strain.", "known_error": "For about 75 oxides and nitrides, the value at 300 K was a median 1.0 times the measured one, and 0.7 to 1.6 for eight in ten. Such cells' Young's moduli average about a fifth under the measured ones, so the speeds are probably a tenth low.", "longitudinal_and_transverse_speeds_km_per_s": [4.28, 2.32], "at_300_k_w_per_m_k": 0.76, "at_high_temperature_w_per_m_k": 0.83}, "thermodynamics": {"method": "Our harmonic sums over the same r²SCAN+rVV10 modes of our DFT code, at constant volume.", "known_error": "They weren't checked against measurements. They leave out anharmonicity, expansion, the glass transition and the configurational entropy.", "heat_capacity_j_per_g_k": {"100 K": 0.186, "150 K": 0.266, "200 K": 0.328, "250 K": 0.377, "300 K": 0.415, "400 K": 0.468, "500 K": 0.502, "600 K": 0.524}, "vibrational_entropy_at_300_k_j_per_k_and_mole_of_atoms": 19.9, "zero_point_energy_mev_per_atom": 78.8}, "vibrations": {"method": "Our sums over the same harmonic r²SCAN+rVV10 modes and Allen–Feldman diffusivities of our DFT code, with the cells pooled. A participation ratio is 1 where all atoms share a mode's energy equally.", "known_error": "They weren't checked against measurements. In four cells of various glasses, VASP's wavenumbers agreed within about 5 cm⁻¹ (root mean square). So small a cell describes the lowest band poorly, and overstates a localised mode's participation ratio.", "columns": ["per cent of the modes", "their mean diffusivity in mm²/s", "per cent of the conductivity at 300 K", "their mean participation ratio at Γ", "per cent of the infrared intensity at Γ, by the Born charges of every cell"], "by_wavenumber_per_cm": {"0 to 100": [11.7, 0.473, 26.5, 0.19, 1.2], "100 to 200": [17.3, 0.337, 27.0, 0.37, 6.1], "200 to 300": [14.8, 0.272, 17.4, 0.4, 7.7], "300 to 400": [12.9, 0.245, 12.2, 0.35, 9.5], "400 to 500": [10.6, 0.216, 7.6, 0.31, 10.1], "500 to 600": [7.4, 0.192, 4.0, 0.24, 9.5], "600 to 700": [4.1, 0.162, 1.5, 0.15, 7.7], "700 to 800": [4.3, 0.146, 1.2, 0.14, 9.1], "800 to 900": [4.6, 0.09, 0.6, 0.1, 10.5], "900 to 1000": [6.9, 0.163, 1.2, 0.15, 16.7], "1000 to 1100": [4.4, 0.193, 0.7, 0.13, 9.9], "1100 to 1200": [0.8, 0.103, 0.1, 0.04, 2.0], "1200 to 1300": [0.1, 0.036, 0.0, 0.02, 0.2]}}, "dielectric_response": {"method": "Perturbation theory in r²SCAN+rVV10 by our DFT code, on a shifted 2×2×2 mesh, with the ions' part from the harmonic modes at Γ. One soft mode can dominate that part in a cell, so these are medians over every cell.", "known_error": "These weren't themselves checked against measurements. In 356 oxide cells both constants were a median 2% above those of a method in VASP, whose static constant erred by about 25% against measured oxides. That one was 1.6 to 1.8 times too high for five of nine films with much La or Zr, and only 0.4 to 0.6 of the four highest measured constants, those of Nb₂O₅, SrTa₂O₆, LaLuO₃ and a bismuth borate.", "electronic_dielectric_constant": 3.5, "static_dielectric_constant": 15.1, "mean_born_charges_e": {"Bi": 3.92, "La": 4.19, "Nb": 5.25, "O": -2.11, "Si": 3.41}}, "run_times": ["r²SCAN+rVV10 relaxation, perturbation theory with a field and Allen–Feldman sums in our DFT code, 6 runs (101 to 102 atoms): 604 to 688 s each on 16 vCPUs (AMD EPYC)."]}